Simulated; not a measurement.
{"formula": "Sc6CO2N2", "space_group": "C2/m", "property": "plasma frequency and Fermi velocity", "method": {"name": "r²SCAN", "program": "The DFT code and BoltzTraP2 26.3.1", "known_error": "In our tests on 28 metals, its plasma frequencies missed the measured ones by 13% in the median and were mostly too high, most of all in the magnets Fe and FeSn, at 1.7 and 2.6 times the measured."}, "notes": ["BoltzTraP2 interpolated the bands from 1233 irreducible k-points. The sums over the Fermi surface are at 300 K, without spin–orbit coupling. The plasma frequency is Drude's, unscreened. All electrons are taken to have one mean free path λ, which isn't calculated. Correlations that make electrons heavier are left out."], "values": {"plasma_frequency_eV": 3.39, "rms_fermi_velocity_1e5_m_per_s": 4.51, "resistivity_times_mean_free_path_1e-16_ohm_m2": 19.7, "lowest_plasma_frequency_eV": 2.79, "highest_plasma_frequency_eV": 3.76, "resistivity_times_mean_free_path_along_best_axis_1e-16_ohm_m2": 15.8, "resistivity_times_mean_free_path_along_worst_axis_1e-16_ohm_m2": 28.2}, "structure": {"cell": {"a": 5.544, "b": 9.63, "c": 5.532, "beta": 109.49}, "sites": [["Sc", "4i", 0.2477, 0, 0.7646], ["Sc", "8j", 0.2404, 0.1721, 0.2389], ["C", "2a", 0, 0, 0], ["O", "4h", 0, 0.1667, 0.5], ["N", "4g", 0, 0.333, 0]], "relaxed_in": "r²SCAN", "starting_structure": "a calculated one from the Alexandria database"}, "ground_state": {"method": "r²SCAN", "program": "dft", "energy_above_hull_meV_per_atom": 13, "magnetic_order": "none"}, "notes_on_the_results": {"notes": ["The plasma frequency is 3.76 eV along b, 3.54 at 13° from a and 2.79 at 13° from the normal to the ab plane, with a root mean square of 3.39. On their own k-mesh, these sums have 0.27 states per eV and atom at the Fermi level.", "The resistivity times λ is 15.8 × 10⁻¹⁶ Ω m² along b, 18.6 at 13° from a and 28.2 at 13° from the normal to the ab plane, with a harmonic mean of 19.7."]}, "run_times": {"this_property": ["r²SCAN single point with band energies, 5 runs (11 atoms, 288 k-points): from 12 s (bands at 165 k-points) to 21 s (bands at 1,233 k-points) on 16 vCPUs (AMD EPYC), summing to 77 s.", "BoltzTraP2, band interpolation and Boltzmann transport, 3 runs (11 atoms, 3 bands): from 3 s (165 irreducible k-points) to 7 s (1,233 irreducible k-points) on 4 vCPUs (Intel Xeon), summing to 13 s.", "Together these used 21 vCPU-minutes."]}}